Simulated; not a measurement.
{"guest": "Hf", "face": "Ni(111)", "about": "Hf in place of Ni, from the face inwards. That bears on whether it gathers at the face of a growing film of Ni, or is buried in it.", "method": "Plane-wave PAW DFT in VASP 6.6.1, with its usual datasets at 450 eV. rev-vdW-DF2 made the structures, from the proposals of the learned potential PET-MAD. RPBE, BEEF-vdW and r²SCAN+rVV10 are single points on those, with all lengths scaled to each one's own lattice. The face is an ideal one, in a small cell with no other defect, and energies are electronic unless they say otherwise. The slab is Ni54, 10.1 Å thick with its lowest 18 atoms held, in a cell of 0.48 nm² by 23.6 Å. Its k-mesh is 3×3 for structures and 5×5 for energies, which are extrapolated from a Gaussian smearing of 0.2 eV, and have a dipole correction. The slab is a ferromagnet in every run, and rev-vdW-DF2's nonlocal term has its form for spin. Against rev-vdW-DF2's, lengths are +1.8% in RPBE, +1.2% in BEEF-vdW, -0.6% in r²SCAN+rVV10. The guest is counted from solid Hf, and the atom that it replaces from ferromagnetic solid Ni.", "search": "One Ni atom was replaced in each of 3 of its planes. At each site, PET-MAD relaxed 32 starts up to 1.5 Å off the site, and DFT the lowest one or two that stayed within 2.4 Å of it and left the other atoms on theirs. Any structure in which whole planes of the film had slid was set aside, even if lower, since these values are for the unfaulted film. The guest may be lower between the atoms, on top of the face, or where a neighbour has filled the site, none of which is sought here, and nor is any barrier.", "known_errors": ["Our check against measurements, mostly quoted ones, had only lone atoms in pure metals, with no halogen and only two on a lattice site. It added the interstitials' zero-point energies. For the deepest H's energy against the enthalpy of solution in the bulk, in 14 cases (H), rev-vdW-DF2 was off by a mean 0.11 eV (24% of their mean size), and by 21% in the changes between them, which met our mark. The first figure is 42% in RPBE, 52% in BEEF-vdW and 23% in r²SCAN+rVV10. For the face's state against the deepest, beside the enthalpy of segregation, in 15 cases (C, S, Si and H), rev-vdW-DF2 was off by a mean 0.29 eV (23% of their mean size), and by 56% in the changes between them, which missed our mark. The first figure is 25% in RPBE, 25% in BEEF-vdW and 30% in r²SCAN+rVV10. Those on a lattice site were off by 0.70 eV (50%) and 0.75 eV (79%), against measurements that we had marked beforehand as weak.", "In random samples, the differences between a case's states and tops moved by a mean 0.01 eV (1% of their mean size) and at most 0.10 eV, in 174 cases, with two more k-points each way in rev-vdW-DF2. Lone atoms' formation energies then moved by a mean 0.01 eV (1% of their mean size) and at most 0.14 eV, in 171 cases. The Bader charges' grid wasn't tested.", "Our DFT code, a second code with its own datasets, differed on the energies between states and tops by a mean 0.02 eV (1% of their mean size) and at most 0.14 eV, in 122 cases, and in r²SCAN+rVV10 by a mean 0.02 eV (1% of their mean size) and at most 0.15 eV, in 122 cases. It didn't repeat the formation energies.", "On lattice sites, a larger slab moved those differences in rev-vdW-DF2 by a mean 0.11 eV (13% of their mean size) and at most 0.53 eV, in 18 cases, and the formation energies by a mean 0.09 eV (5% of their mean size) and at most 0.59 eV, in 20 cases.", "Between the atoms, a larger slab moved those differences in rev-vdW-DF2 by a mean 0.08 eV (4% of their mean size) and at most 0.37 eV, in 9 cases, and the formation energies by a mean 0.05 eV (4% of their mean size) and at most 0.20 eV, in 9 cases.", "With three times the starts, on the same potential, 1 of 119 states and 1 of 15 tops were new or over 0.05 eV lower."], "sites": [{"site_under_the_outermost_atoms_Å": 0.0, "the_guest_lies": "in the site", "formation_energy_eV": {"rev-vdW-DF2": -1.63, "RPBE": -1.37, "BEEF-vdW": -1.37, "r²SCAN+rVV10": -1.23, "range": "0.40 eV, 29% of their mean size", "signs": "agree"}, "energy_over_that_at_4.0_Å_eV": {"rev-vdW-DF2": -0.42, "RPBE": -0.29, "BEEF-vdW": -0.23, "r²SCAN+rVV10": -0.45, "range": "0.22 eV, 63% of their mean size", "signs": "agree"}, "in_rev-vdW-DF2": {"move_off_the_site_Å": 0.36, "height_over_the_clean_face's_outermost_atoms_Å": 0.36, "nearest_neighbours_Å": {"Ni": [2.53, 2.53, 2.53, 2.53, 2.53, 2.53, 2.72, 2.72, 2.72]}, "bader_charge_e": 1.34, "largest_move_of_a_film_atom_Å": 0.05, "change_of_the_cell's_moment_μB": -3.6, "it_and_its_neighbours_Å": "Hf 0.00 0.00 0.36; Ni -1.26 -2.17 0.02; Ni 2.51 -0.01 0.02; Ni -2.51 -0.01 0.02; Ni 1.25 2.18 0.02; Ni 1.26 -2.17 0.02; Ni -1.25 2.18 0.02; Ni 1.23 0.71 -1.95; Ni 0.00 -1.42 -1.95; Ni -1.23 0.71 -1.95"}}, {"site_under_the_outermost_atoms_Å": 2.0, "the_guest_lies": "in the site", "formation_energy_eV": {"rev-vdW-DF2": -1.54, "RPBE": -1.39, "BEEF-vdW": -1.45, "r²SCAN+rVV10": -1.02, "range": "0.52 eV, 39% of their mean size", "signs": "agree"}, "energy_over_that_at_4.0_Å_eV": {"rev-vdW-DF2": -0.33, "RPBE": -0.3, "BEEF-vdW": -0.3, "r²SCAN+rVV10": -0.24, "range": "0.09 eV, 31% of their mean size", "signs": "agree"}, "in_rev-vdW-DF2": {"move_off_the_site_Å": 0.16, "height_over_the_clean_face's_outermost_atoms_Å": -1.84, "nearest_neighbours_Å": {"Ni": [2.51, 2.51, 2.51, 2.51, 2.51, 2.51, 2.53, 2.53, 2.53, 2.63, 2.63, 2.63]}, "bader_charge_e": 1.4, "largest_move_of_a_film_atom_Å": 0.23, "change_of_the_cell's_moment_μB": -4.1, "it_and_its_neighbours_Å": "Hf 0.00 0.00 -1.84; Ni -1.26 -2.17 -1.96; Ni 1.25 2.17 -1.96; Ni 1.26 -2.17 -1.97; Ni 2.51 0.00 -1.96; Ni -1.25 2.17 -1.97; Ni -2.51 0.00 -1.97; Ni -1.27 -0.73 0.22; Ni 0.00 1.47 0.22; Ni 1.27 -0.73 0.22; Ni -1.25 0.72 -4.03; Ni 1.25 0.72 -4.03; Ni 0.00 -1.45 -4.03"}}, {"site_under_the_outermost_atoms_Å": 4.0, "the_guest_lies": "in the site", "formation_energy_eV": {"rev-vdW-DF2": -1.21, "RPBE": -1.08, "BEEF-vdW": -1.15, "r²SCAN+rVV10": -0.78, "range": "0.43 eV, 41% of their mean size", "signs": "agree"}, "in_rev-vdW-DF2": {"move_off_the_site_Å": 0.07, "height_over_the_clean_face's_outermost_atoms_Å": -3.94, "nearest_neighbours_Å": {"Ni": [2.51, 2.51, 2.51, 2.51, 2.51, 2.51, 2.56, 2.56, 2.56, 2.57, 2.57, 2.57]}, "bader_charge_e": 1.38, "largest_move_of_a_film_atom_Å": 0.16, "change_of_the_cell's_moment_μB": -3.9, "it_and_its_neighbours_Å": "Hf 0.00 0.00 -3.94; Ni -1.26 -2.17 -3.96; Ni 1.26 -2.17 -3.96; Ni -2.51 0.00 -3.96; Ni 2.51 0.00 -3.96; Ni 1.25 2.18 -3.96; Ni -1.25 2.18 -3.96; Ni 1.27 -0.73 -1.84; Ni -1.27 -0.73 -1.84; Ni 0.00 1.47 -1.84; Ni 0.00 -1.45 -6.05; Ni -1.26 0.73 -6.05; Ni 1.26 0.73 -6.05"}}], "run_times": ["rev-vdW-DF2 single points on a crystal at several volumes in VASP, 2 runs (1 to 2 atoms): 280 to 356 s each on 16 vCPUs (AMD EPYC, Intel Xeon).", "RPBE single points on a crystal at several volumes in VASP, 2 runs (1 to 2 atoms): 37 to 41 s each on 16 vCPUs (AMD EPYC).", "BEEF-vdW single points on a crystal at several volumes in VASP, 2 runs (1 to 2 atoms): 380 to 448 s each on 16 vCPUs (AMD EPYC).", "r²SCAN+rVV10 single points on a crystal at several volumes in VASP, 2 runs (1 to 2 atoms): 106 to 334 s each on 16 vCPUs (AMD EPYC, Intel Xeon).", "a search with the learned potential PET-MAD, 4 runs (54 atoms): 43 to 63 s each on 16 vCPUs (AMD EPYC).", "rev-vdW-DF2 relaxation of a slab in VASP, with the learned potential PET-MAD choosing the steps, 5 runs (54 atoms): 1,808 to 2,573 s each on 16 vCPUs (AMD EPYC, Intel Xeon).", "rev-vdW-DF2 single point on a slab in VASP, with Bader's charges by critic2, 4 runs (54 atoms): 2,437 to 4,289 s each on 16 vCPUs (AMD EPYC, Intel Xeon).", "RPBE, BEEF-vdW and r²SCAN+rVV10 single points on a slab in VASP, 4 runs (54 atoms): 7,710 to 14,018 s each on 16 vCPUs (AMD EPYC, Intel Xeon)."]}